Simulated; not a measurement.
{"formula": "Sc2Ge2O7", "space_group": "C2/m", "property": "pair of antisites", "of": {"defect": "Ge and Sc on each other's sites", "charge": 0}, "method": {"name": "r²SCAN supercell, relaxed in a fixed cell", "program": "dft", "known_error": "It wasn't checked against measurement; in seven tests a larger cell changed it by up to 0.34 eV, and may change it by more where the two atoms aren't neighbours or leave their sites."}, "notes": ["Two nearby atoms of unlike elements, from among Ge and Sc, were exchanged in a supercell of 88 atoms that repeats every 10.6 Å, and all atoms were relaxed in the fixed cell.", "Only the neutral defect was calculated, though in a crystal with a gap a charged one may cost less.", "The remaining notes are on the crystal's structure and ground state.", "The gap in r²SCAN is typically 20 to 30% too narrow, by our tests."], "values": {"energy_to_exchange_two_nearby_atoms_eV": 2.08}, "structure": {"cell": {"a": 6.569, "b": 8.696, "c": 4.921, "beta": 102.68}, "sites": [["Sc", "4g", 0, 0.3093, 0], ["Ge", "4i", 0.2369, 0, 0.4039], ["O", "2c", 0, 0, 0.5], ["O", "4i", 0.4128, 0, 0.7296], ["O", "8j", 0.2382, 0.1669, 0.2046]], "relaxed_in": "r²SCAN", "starting_structure": "a calculated one from the Open Quantum Materials Database"}, "ground_state": {"method": "r²SCAN", "program": "dft", "energy_above_hull_meV_per_atom": 11, "magnetic_order": "none"}, "notes_on_the_results": {"notes": ["The cheapest pair is Ge–Sc (3.50 Å), whose exchange takes 2.08 eV.", "The mean distance to the atoms that were nearest to each site goes from 1.75 to 1.97 Å with Sc on Ge's site (4 O) and from 2.13 to 1.93 Å with Ge on Sc's site (6 O, which end at 1.79 to 2.01 Å). The distances that shorten by 0.4 Å or more, to under 3.6 Å, are 2 O–Sc from 3.65 to 2.99 Å, 1 O–Sc from 3.65 to 3.13 Å, 1 O–Sc from 3.65 to 3.24 Å, 1 O–Sc from 4.01 to 3.56 Å, 1 O–O from 3.33 to 2.84 Å, 4 O–O from 3.53 to 3.07 Å and 3 more, which may include new bonds. One O atom moves by 0.6 Å.", "The crystal's gap in r²SCAN is 5.07 eV, and the swap leaves no level deep in it, and no free electrons or holes. Its empty levels lie down to about 0.1 eV under the conduction band, and its filled levels lie up to about 0.1 eV above the valence band.", "A learned potential (PET-OMat) finds the crystal itself ready to distort, which may be its own error, so DFT started from the undistorted crystal. Other minima weren't looked for, and one may be lower. Also relaxed: Ge–Sc (3.35 Å), 0.14 eV higher; Ge–Sc (3.48 Å), 0.32 eV higher.", "The remaining notes are on the crystal's structure and ground state.", "The crystal lies 11 meV per atom above another structure of this formula, one from the Materials Project in space group Fd-3m."]}, "run_times": {"this_property": ["The learned potential PET-OMat, relaxations of a supercell with an antisite pair (88 atoms, 3 defect positions): 1.9 min on 16 vCPUs (AMD EPYC).", "r²SCAN relaxation in a fixed cell, 4 runs (88 atoms, 9 k-points): from 67 s (7 steps) to 91 s (10 steps) on 16 vCPUs (AMD EPYC), summing to 5.1 min.", "r²SCAN single point, 9 runs (88 atoms): from 47 s (16 k-points) to 70 s (9 k-points, spin-polarised) on 16 vCPUs (AMD EPYC), summing to 8.6 min.", "r²SCAN single point, 2 runs (11 atoms): 6 s (72 k-points) and 8 s (128 k-points) on 4 vCPUs (AMD EPYC).", "Together these used 4.2 vCPU-hours.", "Its runs, timed or not, include those on the perfect crystal."]}}